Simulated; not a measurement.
{"formula": "BaSrSiS4", "space_group": "P2_1/m", "property": "orbital make-up of the electronic states", "method": {"name": "r²SCAN+rVV10, with Löwdin's projections of the states", "program": "our DFT code", "known_error": "In our tests on 61 crystals, our DFT code and VASP agreed within 0.05 eV on a centre and 1 point on a share nine times in ten, but another choice of orbitals often changes a share by 10 to 60% of itself, and typically moves a centre by 0.1 eV, or by 0.3 for an early metal's d and 0.7 for a metal's p."}, "notes": ["Our DFT code projects the states on free atoms' orbitals, made orthogonal by Löwdin's method, and our own script averages over energy, so counts and shares are approximate.", "A shell's centre is the mean energy of the middle 80% of its filled states, over all its element's atoms, and its marks are the means around their 10% and 90% points. Its count includes its share of the bonds, so a formally empty shell has one too.", "Energies are from the valence-band top, and states are counted down to −17 eV. A shell may have gaps between its marks, so its centre is a mean and needn't be a level. Weight in a distant band can pull a mark far out, and the centre too.", "The shares of the highest filled and the lowest empty state are means over any states that are degenerate with them. Those within 0.3 eV can differ, since a flatter band nearby can outweigh that state.", "The rest of the states lies in shells that aren't named, such as most elements' outer s, or in no orbital, as between the atoms. Most metals' empty p shells aren't projected on, so their neighbours' counts and shares take in part of that weight.", "The empty d shells of Ba and Sr are projected on for the shares, and not for the counts.", "The d shells of Ba and Sr are wide enough to take in part of the neighbours' states, so their weight in the filled states can be too high.", "These states are calculated without spin–orbit coupling, which would split Ba 5p.", "The remaining notes are on the crystal's structure and ground state.", "The gap in r²SCAN+rVV10 is typically 20 to 30% too narrow, by our tests."], "structure": {"cell": {"a": 6.552, "b": 6.684, "c": 8.597, "beta": 108.87}, "sites": [["Ba", "2e", 0.2116, 0.25, 0.4226], ["Sr", "2e", 0.283, 0.25, 0.9544], ["Si", "2e", 0.7088, 0.25, 0.7994], ["S", "2e", 0.8799, 0.25, 0.0546], ["S", "2e", 0.908, 0.25, 0.6467], ["S", "4f", 0.5006, 0.4998, 0.2562]], "relaxed_in": "r²SCAN+rVV10", "starting_structure": "a calculated one from the Alexandria database"}, "values": {"filled_shells": {"Ba 5p": {"electrons_per_atom": 6.0, "centre_eV": -12.01, "lower_mark_eV": -12.7, "upper_mark_eV": -11.2}, "Si 3p": {"electrons_per_atom": 2.3, "centre_eV": null, "lower_mark_eV": null, "upper_mark_eV": -3.1}, "S 3p": {"electrons_per_atom": 5.1, "centre_eV": -1.76, "lower_mark_eV": -4.3, "upper_mark_eV": -0.4}}, "shares_within_0.3_eV_of_the_valence_band_top_percent": {"S 3p": 93, "Sr 4d": 2, "Ba 5d": 2, "the rest": 2}, "shares_within_0.3_eV_of_the_conduction_band_bottom_percent": {"Ba 5d": 49, "Sr 4d": 21, "S 3p": 8, "Si 3p": 7, "the rest": 15}, "shares_of_the_highest_filled_state_percent": {"S 3p": 96, "Ba 5d": 1, "the rest": 2}, "shares_of_the_lowest_empty_state_percent": {"Ba 5d": 51, "Sr 4d": 27, "S 3p": 8, "Si 3p": 4, "the rest": 10}}, "ground_state": {"method": "r²SCAN+rVV10", "program": "our DFT code", "energy_above_hull_meV_per_atom": 0, "magnetic_order": "none"}, "notes_on_the_results": {"notes": ["Part of Si 3p lies far down, among the s bands, which pull its lower mark down to −12.3 eV, and can pull its centre too, which comes out at −6.57 eV, so neither is given as a value.", "The highest energy at which Ba 5p holds most of the states is −11.90 eV, with no empty range between that and the next filled states."]}, "run_times": {"this_property": ["Our DFT code, r²SCAN+rVV10 single point with density of states, 2 runs (14 atoms, 48 k-points, 567-point k-mesh for the density of states): 30 to 32 s each on 16 vCPUs (AMD EPYC).", "Of these, the runs added for the analysis of the shells (methods run: r²SCAN+rVV10) used 8.0 vCPU-minutes.", "Of these, the runs added for the analysis of the band edges (methods run: r²SCAN+rVV10) used 8.5 vCPU-minutes.", "A calculation may also rest on runs that weren't added for it."]}}